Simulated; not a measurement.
{"formula": "K4PdP2S8", "space_group": "P-1", "property": "effective masses", "method": {"name": "r²SCAN+rVV10 without spin–orbit coupling or phonons, as the bare bands' conductivity masses, averaged over each edge's carriers at 300 K", "program": "The DFT code and BoltzTraP2 26.3.1", "known_error": "We have no test on bands as narrow as its holes', whose masses depend strongly on the functional, and whose real carriers often hop as small polarons, while in our tests the electrons' masses of 12 semiconductors were 8% off HSE06's."}, "notes": ["A carrier's mass is the harmonic mean over directions.", "The distance to the next band is the least at one k-point, among the states within 0.1 eV of the edge.", "Coordinates of k are in the reciprocal axes of the conventional cell.", "The remaining notes are on the crystal's structure and ground state.", "The gap in r²SCAN+rVV10 is typically 20 to 30% too narrow, by our tests."], "structure": {"cell": {"a": 6.335, "b": 6.812, "c": 8.939, "alpha": 88.46, "beta": 81.84, "gamma": 84.4}, "sites": [["K", "2i", 0.2486, 0.7848, 0.5289], ["K", "2i", 0.2962, 0.3341, 0.1409], ["Pd", "1a", 0, 0, 0], ["P", "2i", 0.1728, 0.2719, 0.7371], ["S", "2i", 0.1369, 0.8074, 0.1923], ["S", "2i", 0.2177, 0.533, 0.8214], ["S", "2i", 0.2446, 0.2629, 0.5098], ["S", "2i", 0.3289, 0.041, 0.8492]], "relaxed_in": "r²SCAN+rVV10", "starting_structure": "a calculated one from the Materials Project"}, "values": {"electron_mass_mₑ": 2.9, "electron_masses_by_direction_mₑ": {"at 13° from the normal to the bc plane": 1.4, "at 12° from c": 4.3, "at 2° from the normal to the ac plane": 16}, "electron_density_of_states_mass_mₑ": 3.9, "effective_density_of_conduction_states_at_300_K_per_cm3": 1.9e+20, "conduction_bottom_at": "zone-boundary point k = (0.5, 0, 0)", "distance_to_the_next_conduction_band_eV": 1.19, "hole_mass_mₑ": 3.9, "hole_masses_by_direction_mₑ": {"at 2° from b": 2.5, "at 4° from c": 3.4, "at 4° from the normal to the bc plane": 15}, "hole_density_of_states_mass_mₑ": 5.7, "effective_density_of_valence_states_at_300_K_per_cm3": 3.4e+20, "valence_top_at": "zone-boundary point k = (0.5, 0, 0)", "distance_to_the_next_valence_band_eV": 0.03}, "ground_state": {"method": "r²SCAN+rVV10", "program": "dft", "energy_above_hull_meV_per_atom": 0, "magnetic_order": "none"}, "run_times": {"this_property": ["r²SCAN+rVV10 single point with band energies, 5 runs (15 atoms, 24 k-points): from 11 s (bands at 74 k-points) to 21 s (bands at 320 k-points) on 16 vCPUs (AMD EPYC), summing to 84 s.", "r²SCAN+rVV10 single point with band energies (15 atoms, 24 k-points, bands at 1 k-point): 13 s on 4 vCPUs (AMD EPYC).", "BoltzTraP2, band interpolation and Boltzmann transport (15 atoms, 5 bands, 601 irreducible k-points): 7 s on 4 vCPUs (AMD EPYC).", "Together these used 24 vCPU-minutes."]}}